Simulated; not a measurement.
{"title": "On bare rutile SnO₂(110), one Sn atom takes 2 CH₃COO", "sort": "removal by an acid", "process": "A model of a step in thermal atomic layer etching. Materials and reagents are varied systematically, so this pair needn't be a known or workable etch.", "surface": "bare rutile SnO₂(110). The reacting atom is one of the top Sn atoms, chosen for its low coordination. It starts with 5 O as neighbours.", "notation": "Each energy is that of its equation's right side less the left, so it's negative where energy is released. What isn't in square brackets is a gas.", "series": [{"series": "On oxides, a metal atom takes 2 CH₃COO", "what_changes": "the surface", "here": "bare rutile SnO₂(110)"}, {"series": "On the (110) face of a rutile dioxide, a metal atom takes 2 CH₃COO", "what_changes": "the compound", "here": "SnO₂"}, {"series": "On bare rutile SnO₂(110), one Sn atom takes 2 of an anionic ligand", "what_changes": "the ligand", "here": "CH₃COO"}, {"series": "On bare rutile SnO₂(110), one Sn atom takes one CH₃COO after another", "what_changes": "their number", "here": 2}], "method": {"slab": "The slab was cut from the bulk crystal, with 4 trilayers, of which the lowest 2 are held. Its back is bare and relaxed. For this record DFT relaxed all but the 72 held atoms of the slab's 144 (Sn₄₈O₉₆), in a periodic cell of 11.71 by 11.71 Å at 70° (1.29 nm²) that is 32.5 Å high.", "dft": "Plane-wave PAW DFT in our DFT code, with a cutoff of 570 eV (around which the plane waves fade out), the Γ point alone, Gaussian smearing of 0.02 eV and a dipole correction. Each gas is one molecule in a box, at the same cutoff. Structures were converged on r²SCAN+rVV10's own forces, to 0.03 eV/Å unless a doubt says otherwise, by our optimiser, in which a learned potential only chooses the next point. Each energy is then a single point with a search for lower electronic states, magnetic ones included. The values in HSE06-D3(BJ), rev-vdW-DF2, RPBE and ωB97M-V are such single points on r²SCAN+rVV10's structures, and not those methods' own minima or saddles. RPBE has no dispersion term, so can put a state that dispersion binds, as it does a large adsorbed molecule, far too high.", "search": "Each changed surface was searched with the potential PET-MAD-S 1.6, learned from r²SCAN without spin, with D3(BJ) added, in 432 to 528 relaxations from random starts, short hot dynamics, ligands placed anew, hops of anions and hops of protons. Only forms in which every ligand is whole and bonded to the reacting atom, and no other metal atom has moved by over 1.6 Å, were counted. Those counts include a deeper search, from new starts and with more moves of anions, for the surface with 1 CH₃COO on its Sn atom and 1 H on its O atoms and the surface with 2 CH₃COO on its Sn atom and 2 H on its O atoms. More starts were then made from these states' forms and their relatives' (with other ligands, or more or fewer, on this slab or a like one), and most were first relaxed and ranked with a second learned potential. Such a start led DFT to the given form of [the surface with 2 CH₃COO on its Sn atom and 2 H on its O atoms]. This record's counts and times leave out that ranking, and the starts that weren't kept. Molecules' shapes and spins were searched with the learned potential OrbMol-v2. DFT relaxed the lowest one or few of each, and its own lowest is given. A lower form may exist."}, "known_errors": ["This sort missed our check against whether acetylacetone etches oxide powders continuously, a little or not at all, which tests only an order. Over 9 cases, the energy of an atom's whole removal from one flat face in r²SCAN+rVV10 put 7 of 20 like pairs (35%) in the measured order, where the mark was 75% and chance gives 50%. So these energies alone don't tell which oxides an acid etches. No other acid was tested. Split afterwards, 4 of 6 pairs of one valence were right, but only 3 of the other 14. The likely reason is that these energies lack the entropy of the gas that is used up, and so favour a metal that takes more ligands.", "A search with twice the effort and another seed led DFT to a form of one of the changed surfaces over 0.1 eV lower in 11 of 46 repeated cases (by up to 1.33 eV). Those repeats were made without any deeper search. On halides, slabs with 1.5 to 2.1 times the atoms changed 12 cases' energies by 0.076 eV on average (2.1% of their mean size), and by at most 0.22. VASP, on the same structures and where it found the same total moments, changed 26 cases' energies by 0.035 eV on average (1.3% of their mean size), and by at most 0.18. A finer k-mesh changed 24 cases' energies by 0.007 eV on average (0.2% of their mean size), and by at most 0.08.", "With two or more ligands on the atom, one search alone can miss a far lower form. ", "Molecules and crystals passed our check of the changes between like cases, against measured or tabulated enthalpies, which include the vibrations that these energies lack. r²SCAN+rVV10's mean errors, with their shares of the enthalpies' mean size, were 0.17 eV (5%) for 19 sublimations of halides, 0.10 eV (9%) for 13 gaseous dimers and adducts, 0.31 eV (33%) for 9 gas reactions that each exchange two to four F for Cl (half of it from InF₃ alone) and 0.33 eV (35%) for 4 reactions that form gaseous acetylacetonates. In the first two groups its values mostly lie above the enthalpies. On r²SCAN+rVV10's structures the four shares were 4, 8, 50 and 52% in HSE06-D3(BJ); 11, 10, 39 and 46% in rev-vdW-DF2; 43, 42, 41 and 53% in RPBE; 4, 5, 35 and 24% in ωB97M-V.", "Energies are electronic ones, extrapolated to no smearing, with no zero-point, thermal or entropy terms and no spin–orbit coupling. They hold for this slab and coverage, and the slab's size wasn't varied for this case.", "These are differences between minima. No barrier was calculated, nor any decomposition of the ligands, and each gas is the one written molecule, though some would condense or form larger ones."], "doubts": ["Binding on this face changes with the number of layers. On the bare slab, split water is bound about 0.1 eV (6%) more weakly than with five or six."], "values": [{"quantity": "energy to take up the last ligand from its acid", "definition": "[the surface with 1 CH₃COO on its Sn atom and 1 H on its O atoms] + CH₃COOH → [the surface with 2 CH₃COO on its Sn atom and 2 H on its O atoms]", "eV": {"r²SCAN+rVV10": -1.94, "HSE06-D3(BJ)": -1.77, "rev-vdW-DF2": -1.58, "RPBE": -0.44, "ωB97M-V": -1.98}, "agreement": "The 4 methods with dispersion agree on the sign, and span 0.40 eV, or 21% of r²SCAN+rVV10's value. RPBE, without dispersion, has the same sign as r²SCAN+rVV10."}], "notes": ["In the search for the surface with 2 CH₃COO on its Sn atom and 2 H on its O atoms, the learned potential met a form 0.54 eV below the given one, in which a ligand was no longer bonded to the reacting atom, and which DFT didn't calculate. That form was passed over, so the state may be metastable."], "states": {"about": "All of these are r²SCAN+rVV10's, unless a key names another method. An atom's number is its place in the cell, and a bonded neighbour is any atom within about 1.3 times the sum of the covalent radii. A slab's gap and edges are those of the whole thin slab at its k-points, surface states and underside included, so they aren't the material's own. The dipole is the whole cell's, and is positive where its positive end is on top. Numbers differ from state to state. Positions are those of the reacting atom, its ligands and their bonded neighbours, or of the atoms around a vacancy, with the vacuum along +z.", "each": [{"state": "the starting surface", "formula": "Sn₄₈O₉₆", "bonded_neighbours_Å": {"Sn116": "O104 1.98, O127 2.05, O128 2.05, O134 2.05, O133 2.05"}, "bonds_that_tie_it_to_the_surface_Å": {"Sn116": [1.98, 2.05, 2.05, 2.05, 2.05]}, "bader_charges_e": {"Sn116": 2.53}, "gap_eV": {"r²SCAN+rVV10": 1.44, "HSE06-D3(BJ)": 2.43}, "band_edges_from_the_vacuum_eV": {"r²SCAN+rVV10": {"highest_filled": -7.84, "lowest_empty": -6.4}, "HSE06-D3(BJ)": {"highest_filled": -8.65, "lowest_empty": -6.22}}, "dipole_e_Å": -0.02, "positions_Å": "O104 12.41 4.58 15.33; Sn116 12.40 4.58 17.31; O127 10.38 4.69 17.60; O128 13.00 6.52 17.60; O133 11.81 2.64 17.60; O134 14.43 4.48 17.60"}, {"state": "the surface with 1 CH₃COO on its Sn atom and 1 H on its O atoms", "formula": "Sn₄₈C₂H₄O₉₈", "other_starts_relaxed_by_dft_lie_higher_by_eV": [0.0, 0.06], "bonded_neighbours_Å": {"Sn116": "O127 2.05, O104 2.05, O133 2.07, O134 2.07, O128 2.08, O148 2.12", "H152": "O139 0.96"}, "bonds_that_tie_it_to_the_surface_Å": {"Sn116": [2.05, 2.05, 2.07, 2.07, 2.08]}, "ligands'_bonds_to_metal_atoms_Å": ["CH₃COO: O145–Sn115 2.13, O148–Sn116 2.12"], "rise_from_its_starting_place_Å": 0.12, "bader_charges_e": {"Sn116": 2.62, "O145": -1.26, "O148": -1.25, "sum over the ligands": -0.64}, "gap_eV": {"r²SCAN+rVV10": 1.5, "HSE06-D3(BJ)": 2.49}, "dipole_e_Å": 0.63}, {"state": "the surface with 2 CH₃COO on its Sn atom and 2 H on its O atoms", "formula": "Sn₄₈C₄H₈O₁₀₀", "other_starts_relaxed_by_dft_lie_higher_by_eV": [0.96, 0.96, 1.12, 1.13], "bonded_neighbours_Å": {"Sn116": "O133 2.03, O128 2.03, O134 2.09, O127 2.09, O104 2.12, O157 2.44, O147 2.47", "H145": "O143 0.98", "H146": "O140 0.98"}, "bonds_that_tie_it_to_the_surface_Å": {"Sn116": [2.03, 2.03, 2.09, 2.09, 2.12]}, "ligands'_bonds_to_metal_atoms_Å": ["CH₃COO: O147–Sn116 2.47, O150–Sn117 2.08", "CH₃COO: O154–Sn115 2.08, O157–Sn116 2.44"], "rise_from_its_starting_place_Å": 0.21, "bader_charges_e": {"Sn116": 2.6, "O147": -1.27, "O150": -1.25, "O154": -1.25, "O157": -1.27, "sum over the ligands": -1.35}, "gap_eV": {"r²SCAN+rVV10": 1.51, "HSE06-D3(BJ)": 2.5}, "band_edges_from_the_vacuum_eV": {"r²SCAN+rVV10": {"highest_filled": -6.59, "lowest_empty": -5.08}, "HSE06-D3(BJ)": {"highest_filled": -7.39, "lowest_empty": -4.88}}, "dipole_e_Å": 0.89, "positions_Å": "O104 12.40 4.58 15.41; Sn115 9.78 2.77 17.44; Sn116 12.40 4.58 17.52; Sn117 15.03 6.39 17.45; O127 10.35 4.74 17.20; O128 12.95 6.53 17.56; O133 11.86 2.63 17.56; O134 14.46 4.42 17.20; O140 14.35 1.84 18.88; O143 10.46 7.32 18.88; H145 10.85 6.66 19.48; H146 13.97 2.51 19.49; O147 13.64 4.37 19.64; C148 14.52 5.13 20.11; C149 15.09 4.85 21.47; O150 15.02 6.15 19.51; H151 14.44 4.19 22.04; H152 16.06 4.36 21.30; H153 15.28 5.78 22.00; O154 9.80 3.02 19.51; C155 10.31 4.03 20.10; C156 9.75 4.33 21.46; O157 11.19 4.79 19.63; H158 9.52 3.40 21.98; H159 10.42 4.96 22.04; H160 8.81 4.86 21.29"}, {"state": "CH₃COOH", "formula": "C₂H₄O₂", "bonded_neighbours_Å": {"H1": "O2 0.97"}, "bader_charges_e": {"H1": 0.59, "O5": -1.23}}]}, "run_times": ["r²SCAN+rVV10 relaxation in our DFT code, with the learned potential PET-MAD choosing the steps, 9 runs (144 to 160 atoms): 77 to 649 s each on 16 vCPUs (AMD EPYC, AMD EPYC 9755, Intel Xeon).", "r²SCAN+rVV10 single point in our DFT code, with a search for lower electronic states, 9 runs (144 to 160 atoms): 75 to 327 s each on 16 vCPUs (AMD EPYC, AMD EPYC 9755, Intel Xeon).", "search for low forms with the learned potential PET-MAD and D3(BJ), 6 runs (147 to 160 atoms): 1,868 to 4,063 s each on 16 vCPUs (AMD EPYC, Intel Xeon).", "search for low forms with the learned potential PET-MAD and D3(BJ) (144 atoms): 1,638 s on 32 vCPUs (Intel Xeon).", "rev-vdW-DF2 single point in our DFT code, with a search for lower electronic states, 3 runs (144 to 160 atoms): 55 to 168 s each on 16 vCPUs (AMD EPYC, AMD EPYC 9755).", "RPBE single point in our DFT code, with a search for lower electronic states, 3 runs (144 to 160 atoms): 53 to 117 s each on 16 vCPUs (AMD EPYC, AMD EPYC 9755, Intel Xeon).", "HSE06-D3(BJ) single point in our DFT code, with a search for lower electronic states (144 atoms): 14 s on one H200.", "ωB97M-V single point in our DFT code, with a search for lower electronic states (144 atoms): 31 s on one H200.", "HSE06-D3(BJ) single point in our DFT code, with a search for lower electronic states (152 atoms): 468 s on 16 vCPUs (AMD EPYC).", "ωB97M-V single point in our DFT code, with a search for lower electronic states (152 atoms): 3,214 s on 16 vCPUs (Intel Xeon).", "HSE06-D3(BJ) single point in our DFT code, with a search for lower electronic states (160 atoms): 20 s on one H100.", "ωB97M-V single point in our DFT code, with a search for lower electronic states (160 atoms): 46 s on one H100.", "search for a molecule's low forms with the learned potential OrbMol-v2 (8 atoms): 14 s on 8 vCPUs (Intel Xeon).", "r²SCAN+rVV10 relaxation of a molecule in our DFT code, with the learned potential OrbMol-v2 choosing the steps (8 atoms): 18 s on 16 vCPUs (AMD EPYC).", "r²SCAN+rVV10 single point of a molecule in our DFT code, with a search for lower electronic states (8 atoms): 40 s on 8 vCPUs (AMD EPYC).", "rev-vdW-DF2 single point of a molecule in our DFT code, with a search for lower electronic states (8 atoms): 25 s on 8 vCPUs (AMD EPYC).", "RPBE single point of a molecule in our DFT code, with a search for lower electronic states (8 atoms): 12 s on 8 vCPUs (AMD EPYC).", "HSE06-D3(BJ) single point of a molecule in our DFT code, with a search for lower electronic states (8 atoms): 28 s on 8 vCPUs (AMD EPYC).", "ωB97M-V single point of a molecule in our DFT code, with a search for lower electronic states (8 atoms): 117 s on 8 vCPUs (AMD EPYC)."]}